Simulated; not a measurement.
{"fragment": "H", "formula": "H", "covered_by": "Si*, 17 in the cell, or 16.5 a nm²", "face": "Ir(111)", "about": "Part of a network of reactions for the thermal atomic layer deposition of Ir on itself. The slab was cut from the crystal at rev-vdW-DF2's lattice (a = 3.859 Å), and is 11.1 Å thick, with its lowest 67% of atoms held. In rev-vdW-DF2's tests of this slab with Cl, CO and an adatom, a finer k-mesh than the energies' moved an energy of adsorption by up to 0.02 eV (1.0%), a wider cell (where the site was the same) by 0.05 eV (2.3%), and more held layers by 0.06 eV (2.9%), where the percentages are of those energies' mean size.", "method": "Plane-wave PAW DFT in our DFT code. rev-vdW-DF2 made the structures and vibrations, from starts that learned potentials proposed, and r²SCAN+rVV10, optB88-vdW and RPBE are single points on those structures. optB88-vdW is close kin to rev-vdW-DF2, so their agreement shows little. RPBE has no dispersion, so it binds large fragments too weakly, to the slab and to each other. A star marks what is adsorbed. Energies are electronic, with no zero-point energy unless they say so. PET-MAD ran with D3 dispersion. The slab is Ir96, with its lowest 64 atoms held, in a cell of 1.03 nm² by 30 Å, with a dipole correction. Its k-mesh is 2×2 shifted for structures and 3×3 shifted for energies, which are extrapolated from a Gaussian smearing of 0.2 eV. Each energy had a search for lower electronic states. rev-vdW-DF2's also tested for a magnet, and the other methods have spin only where it found one. In a bond or a structure the slab's atoms are marked (s) and the layer's (l), and z is from the slab's highest atom under the layer alone. Atoms count as bonded within 1.22 times the sum of their covalent radii plus 0.1 Å, and hollows of different stacking aren't told apart. Wavenumbers are with the slab held still, so by the reduced mass the stretch of a bond to one of its atoms is too low, by up to about half where that atom is much the lighter. The layer is held still too, so the stretch of a heavy atom's bond to one of its light atoms can be several times too low. The layer serves as the surface. Its atoms stay near their places in the lowest arrangement found in which all touch the slab, and none of the slab's moves by over about 1.8 Å. Each energy is taken against that layer alone. Whatever the equation names is added to the whole layer. Whether such a layer would form, or last at a process's temperature, isn't tested here.", "the_layer_alone_in_rev-vdW-DF2": {"copies_by_their_bonds": {"Si to 3 Ir": 10, "Si to 2 Ir": 3, "Si to 1 Ir": 2, "no bond to the slab": 1, "Si to 4 Ir": 1}, "contacts_of_bonding_length_between_copies": {"Si–Si": 34}}, "known_errors": ["Against 9 binding energies of H, O and small molecules on Ru, Rh and Ir, derived from measurements, the mean absolute error was 0.33 eV (29% of the mean size) in rev-vdW-DF2, 0.49 (43%) in r²SCAN+rVV10, 0.33 (29%) in optB88-vdW and 0.29 (25%) in RPBE. In rev-vdW-DF2, all of them were too strong. RPBE's error is mostly that of NH₃ and two alkanes, which it binds too weakly or not at all. In rev-vdW-DF2, 7 differences between them of over 0.2 eV (0.61 on average) were 25% off, and 100% had the right sign. So rev-vdW-DF2 missed our pass mark (0.2 eV and 25%, with differences under 50% off and 85% right in sign). Trends between faces are barely tested. No measured case had a halogen, a precursor or a large ligand, or was on Mo or a compound.", "That check is of clean faces. Among spectators only two values were checked, water's binding among O on Ru and CO's barrier to burning among O on Rh (with 0.44 of a layer, against the measured 0.5), and the mean absolute error was 0.18 eV (20% of the mean size) in rev-vdW-DF2, 0.33 (37%) in r²SCAN+rVV10, 0.18 (21%) in optB88-vdW and 0.27 (30%) in RPBE. These are too few for a pass.", "A lower arrangement may exist. A fragment that is no step's reactant has seldom had such a start.", "Of 161 random states and tops on covered faces, a search twice as long from another seed found one lower by over 0.1 eV for 29 (18%), by 1.12 eV at most, and only a higher one for 25. It found one for 1 of the 2 that had none.", "In 14 random cases with no spin in the narrower cells, VASP's r²SCAN+rVV10 gave the saddles' heights over their two ends within 0.008 eV of this program's on average (1.0% of their mean size), and 0.04 eV at worst."], "search": "The learned potential PET-MAD relaxed 32 starts. Another learned potential relaxed the lowest again, with more starts. DFT relaxed 2 of the proposed structures.", "reaction": "0.5 H2(g) → H*", "its_energy_eV": {"covered": {"rev-vdW-DF2": -0.59, "r²SCAN+rVV10": -0.7, "optB88-vdW": -0.62, "RPBE": -0.54, "range": "0.16 eV, 26% of their mean size (0.11 eV without RPBE)", "signs": "agree"}, "clean": {"rev-vdW-DF2": -0.5, "r²SCAN+rVV10": -0.62, "optB88-vdW": -0.47, "RPBE": -0.37}}, "rise_from_the_clean_face_eV": {"rev-vdW-DF2": -0.09, "r²SCAN+rVV10": -0.08, "optB88-vdW": -0.15, "RPBE": -0.17, "range": "0.09 eV, 73% of their mean size (0.07 eV without RPBE)", "signs": "agree"}, "in_rev-vdW-DF2": {"bonded": "H to 1 Si", "bonded_on_the_clean_face": "H to 1 Ir", "bonds_to_the_slab_Å": {"H1–Si(l)": [1.5]}, "bader_charge_e": -0.61, "work_function_eV": {"the_layer_alone": 4.68, "with_it": 4.59}, "wavenumbers_cm-1": "485 521 2054", "structure_Å": "H1 0.00 0.00 4.61; Si(l) -0.08 -0.04 3.11"}, "doubts": ["Some of these results are doubtful; see the notes after them."], "notes_on_the_results": {"doubts": ["The layer itself may not last. In rev-vdW-DF2 a structure of it in which a copy rose out of contact with the slab lay 0.70 eV lower, and was set aside."]}, "run_times": ["a search for a fragment's layers with the learned potential PET-MAD (114 atoms): 1,962 s on 16 vCPUs (AMD EPYC).", "anneals by molecular dynamics, and relaxations with a learned potential, and not DFT (113 atoms): 117 s on one shared H100.", "relaxations with a learned potential, and not DFT, 2 runs (113 to 114 atoms): 1 to 7 s each on one shared H100.", "rev-vdW-DF2 relaxation of a slab in our DFT code, 7 runs (113 to 114 atoms): 109 to 1,109 s each on 16 vCPUs (AMD EPYC, Intel Xeon).", "rev-vdW-DF2 single point on a slab in our DFT code, with a search for lower electronic states, 4 runs (113 to 114 atoms): 60 to 2,207 s each on 16 vCPUs (AMD EPYC, Intel Xeon).", "a search for a fragment's poses with the learned potential PET-MAD (114 atoms): 130 s on 16 vCPUs (AMD EPYC).", "r²SCAN+rVV10 single point on a slab in our DFT code, with a search for lower electronic states, 2 runs (113 to 114 atoms): 243 to 360 s each on 16 vCPUs (AMD EPYC).", "optB88-vdW single point on a slab in our DFT code, with a search for lower electronic states, 2 runs (113 to 114 atoms): 83 to 248 s each on 16 vCPUs (AMD EPYC, Intel Xeon).", "RPBE single point on a slab in our DFT code, with a search for lower electronic states, 2 runs (113 to 114 atoms): 75 to 87 s each on 16 vCPUs (AMD EPYC).", "rev-vdW-DF2 force constants of an adsorbate by finite differences in our DFT code (114 atoms): 311 s on 16 vCPUs (Intel Xeon)."]}